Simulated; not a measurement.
{"property": "how strain changes a hop's barrier", "host": "quartz-type GeO2", "formula": "GeO2", "defect": "an interstitial Li", "symbol": "Li_i", "method": "Plane-wave PAW DFT, in a supercell of 126 sites with one k-point away from Γ, Gaussian smearing of 0.01 eV and no symmetry, at 0 K and without vibrations, dispersion or spin–orbit coupling. The starts are the lowest form and the highest saddle of the lowest path for long-range travel that a search with elastic bands had found in r²SCAN, without strain and with an older build. r²SCAN relaxed the atoms to 0.005 eV/Å without strain, and to 0.01 at each strain of the series. The saddle, to twice those forces, came from a minimum-mode search that tested its curvature and order once but not its ends, and was mostly followed by relaxations across that mode and our own Newton steps along it. HSE06 and PBEsol each moved the atoms again, without strain. Each method has its own lattice and elastic constants, and its cutoff's middle is 570 eV in r²SCAN, 510 eV in HSE06 and 510 eV in PBEsol. Each relaxed cell was searched for lower electronic states. A strained one starts from the unstrained structure and magnetic order, so another form may come lower under strain. Dipoles come from the stress less the perfect supercell's, averaged over the defect's own symmetry. Charged formation energies have Kumagai and Oba's correction, with r²SCAN's static permittivity and its slope in the strain. Their dipoles take the band edge's own slope, in place of the program's estimated offset. A barrier is a plain difference of energies.", "known_error": "This kind missed its check against measurements. The main methods missed five measured migration volumes, all small, by 93% of their mean size on average. Only one was in a host with a gap, germanium, where r²SCAN has the right sign but over twice the size. No saddle's anisotropy was checked. A migration volume can depend on the supercell's size, mostly in oxides and Ge. In r²SCAN a larger supercell changed 13 of 77 migration volumes by over 10% and 0.5 Å³, with a median of 19% among those. Ten of them were among the 32 in oxides, and two among the five in Ge.", "definitions": "Strain and stress are positive in tension. The conventional cell's a lies along x and its b in the plane of x and y, and tensors are listed as xx, yy, zz, yz, xz and xy. The elastic dipole is minus the formation energy's slope in the strain, with the atoms' chemical potentials fixed. The relaxation volume is that energy's slope in the pressure, where 1 Å³ is 6.24 meV/GPa. It's the crystal's change of volume at a fixed number of sites. An atom's listed neighbours are only its nearest, and may leave out bonds that are over about a tenth longer. A charged defect's values depend on where its electrons go, and have the Fermi level tied to the valence band's top unless they name the conduction band. Where a strain splits either edge, dipoles and slopes take its mean. The barrier is the saddle's energy over the lowest form's, which needn't lie beside it, and leaves out the defect's formation. The migration dipole is the saddle's less the mean over the lowest form's orientations, and a positive migration volume means that pressure raises the barrier. Under biaxial strain the crystal is a film on the named plane with a free face, and under uniaxial stress a bar along the named direction with free sides, both by linear elasticity. Slopes are for the printed orientation under each equivalent plane or direction. The series takes at each sign the one that lowers the energy most, as if the defect could turn, and does so for the form and the saddle separately, so it gives the easiest copy of this hop, which needn't be enough for long-range travel. The barrier's slopes hold only while a strain splits the lowest form's orientations by less than kT.", "notes": ["This charge needn't be the stable one at a given Fermi level.", "Without strain, one such path runs only along one line, or any equivalent one, and the search found none as low that spreads further."], "host_crystal": {"space_group": "P3_121", "a_b_c_Å": {"r²SCAN": [4.987, 4.987, 5.675], "HSE06": [5.066, 5.066, 5.698], "PBEsol": [4.989, 4.989, 5.691]}, "volume_per_atom_Å3": {"r²SCAN": 13.58, "HSE06": 14.07, "PBEsol": 13.63}, "bulk_modulus_GPa": {"r²SCAN": 40, "HSE06": 37, "PBEsol": 36}, "elastic_constants_in_r²SCAN_GPa": {"C11": 62, "C12": 24, "C13": 25, "C33": 111, "C44": 34, "C66": 19}, "band_gap_eV": {"r²SCAN": 4.22, "HSE06": 5.51, "PBEsol": 3.38}, "gap_under_pressure_meV_per_GPa": {"r²SCAN": 41.7, "HSE06": 56.0, "PBEsol": 31.1}}, "lowest_form": {"charge": 1, "net_spin_μB": 0, "structure_in_r²SCAN": {"point_group_within_0.1_Å": "2", "in_words": "One Li lies between the sites, with 4 O at 1.95 to 1.98 Å and 2 Ge at 2.63 to 2.67 Å.", "nearest_atoms_Å": ["Li 0.00 0.00 0.00", "O -1.76 0.65 -0.55", "O 0.32 1.85 0.54", "O 1.13 -1.05 -1.24", "O 0.34 -1.51 1.24", "Ge -1.31 2.27 0.00", "Ge 1.33 -2.31 0.00"]}, "Bader_charges_and_volumes_in_r²SCAN": "Li +0.90 e and 3.1 Å³; the perfect host's Ge +2.56 e and 7.6 Å³; the perfect host's O -1.28 e and 16.6 Å³", "elastic_dipole_eV": {"r²SCAN": [1.6, 1.7, 1.9, -0.2, -0.3, -0.1], "HSE06": [1.3, 1.3, 1.3, -0.1, -0.2, 0.0], "PBEsol": [1.6, 1.8, 2.0, -0.2, -0.3, -0.1]}, "relaxation_volume_Å3": {"r²SCAN": 6.8, "HSE06": 5.5, "PBEsol": 7.7}, "relaxation_volume_with_the_Fermi_level_at_the_conduction_band_Å3": {"r²SCAN": 13.5, "HSE06": 14.5, "PBEsol": 12.7}}, "saddle": {"charge": 1, "net_spin_μB": 0, "structure_in_r²SCAN": {"point_group_within_0.1_Å": "2", "in_words": "One Li lies between the sites, with 2 O at 1.90 Å, 2 O at 2.10 to 2.11 Å and 2 Ge at 2.59 Å.", "nearest_atoms_Å": ["Li 0.00 0.00 0.00", "O 1.22 1.41 0.37", "O -1.83 -0.35 -0.35", "O 0.28 -1.53 -1.41", "O 1.19 -1.01 1.43", "Ge 2.37 0.23 1.01", "Ge -1.39 -1.95 -0.99"]}, "Bader_charges_and_volumes_in_r²SCAN": "Li +0.91 e and 3.2 Å³", "elastic_dipole_eV": {"r²SCAN": [2.8, 1.2, 1.5, 0.7, 1.1, 1.3], "HSE06": [2.3, 1.1, 0.9, 0.5, 0.8, 1.0], "PBEsol": [2.7, 1.3, 1.5, 0.6, 1.1, 1.3]}, "relaxation_volume_Å3": {"r²SCAN": 7.7, "HSE06": 6.5, "PBEsol": 8.5}, "relaxation_volume_with_the_Fermi_level_at_the_conduction_band_Å3": {"r²SCAN": 14.3, "HSE06": 15.5, "PBEsol": 13.5}}, "hop": {"largest_moves_between_its_ends": "Li by (0.3, 0.1, -1.9) Å", "barrier_eV": {"r²SCAN": 0.2, "HSE06": 0.2, "PBEsol": 0.19}, "migration_dipole_eV": {"r²SCAN": [1.1, -0.4, -0.4, 0.7, 1.1, 1.3], "HSE06": [1.0, -0.2, -0.4, 0.5, 0.8, 1.0], "PBEsol": [1.0, -0.4, -0.4, 0.6, 1.1, 1.3]}, "migration_volume_Å3": {"r²SCAN": 0.9, "HSE06": 1.0, "PBEsol": 0.8}, "slopes_of_the_barrier": {"meV_per_%_of_biaxial_strain": {"(0 0 1)": {"r²SCAN": -9, "HSE06": -9, "PBEsol": -8}}, "meV_per_%_of_strain_under_uniaxial_stress": {"[1 0 0], [1 1 0]": {"r²SCAN": -13, "HSE06": -11, "PBEsol": -12}, "[0 1 0]": {"r²SCAN": 18, "HSE06": 12, "PBEsol": 17}}}, "classical_rates_with_an_assumed_prefactor_of_1e13_per_s": {"at_400_°C": {"log10_of_hops_per_s": {"r²SCAN": 11.5, "HSE06": 11.5, "PBEsol": 11.6}, "factor_at_1_GPa_of_pressure": {"r²SCAN": 0.91, "HSE06": 0.9, "PBEsol": 0.92}, "range_of_the_methods_in_decades": 0.1}}}, "agreement_of_the_methods": "Each of the defect's volumes and slopes has 3 methods. Of the 8 that aren't close to zero, they agree on every sign, and their range is a median 18% of the largest size.", "series_in_r²SCAN": {"hydrostatic_pressure": {"volume_change_%": [-1.5, 0.0, 1.5], "pressure_GPa": [0.62, 0.0, -0.58], "lowest_form": {"mean_distance_from_Li_to_its_4_nearest_O_Å": [1.96, 1.965, 1.971]}, "saddle": {"mean_distance_from_Li_to_its_4_nearest_O_Å": [1.999, 2.003, 2.007]}, "barrier_eV": [0.203, 0.199, 0.196]}, "biaxial_strain_on_(0 0 1)": {"strain_%": [-2.0, -1.0, 0.0, 1.0, 2.0], "stress_GPa": [-1.6, -0.77, 0.0, 0.72, 1.4], "volume_change_per_unit_strain": 1.54, "lowest_form": {"mean_distance_from_Li_to_its_4_nearest_O_Å": [1.951, 1.959, 1.965, 1.972, 1.978]}, "saddle": {"mean_distance_from_Li_to_its_4_nearest_O_Å": [1.989, 1.997, 2.003, 2.009, 2.014]}, "barrier_eV": [0.218, 0.209, 0.199, 0.19, 0.182]}, "uniaxial_stress_along_[1 0 0]_unless_another_is_named": {"strain_%": [-1.0, 0.0, 1.0], "stress_GPa": [-0.51, 0.0, 0.51], "volume_change_per_unit_strain": 0.52, "lowest_form": {"direction": ["[1 0 0]", null, "[0 1 0]"], "mean_distance_from_Li_to_its_4_nearest_O_Å": [1.967, 1.965, 1.975]}, "saddle": {"direction": ["[0 1 0]", null, "[1 0 0]"], "mean_distance_from_Li_to_its_4_nearest_O_Å": [2.009, 2.003, 2.01]}, "barrier_eV": [0.183, 0.199, 0.188]}}, "run_times": ["r²SCAN relaxation and search for lower states of the perfect supercell, in the DFT code (126 atoms): 163 s on 8 vCPUs (AMD EPYC).", "r²SCAN relaxation and search for lower states, in the DFT code (127 atoms): 160 s on 8 vCPUs (AMD EPYC).", "r²SCAN relaxations and searches for lower states under strain of the perfect supercell, in the DFT code, 4 runs (126 atoms): 282 to 510 s each on 8 vCPUs (AMD EPYC).", "r²SCAN relaxations and searches for lower states under strain, in the DFT code (127 atoms): 1,469 s on 8 vCPUs (Intel Xeon).", "r²SCAN saddle search and search for lower states, in the DFT code (127 atoms): 648 s on 8 vCPUs (AMD EPYC).", "r²SCAN saddle searches and searches for lower states under strain, in the DFT code (127 atoms): 1,699 s on 8 vCPUs (Intel Xeon).", "HSE06 relaxation and search for lower states of the perfect supercell, in the DFT code (126 atoms): 28 s on one H200.", "HSE06 relaxation and search for lower states, in the DFT code (127 atoms): 25 s on one H100.", "HSE06 saddle search and search for lower states, in the DFT code (127 atoms): 27 s on one H100.", "PBEsol relaxation and search for lower states of the perfect supercell, in the DFT code (126 atoms): 83 s on 8 vCPUs (AMD EPYC).", "PBEsol relaxation and search for lower states, in the DFT code (127 atoms): 80 s on 8 vCPUs (AMD EPYC).", "PBEsol saddle search and search for lower states, in the DFT code (127 atoms): 102 s on 8 vCPUs (AMD EPYC)."]}